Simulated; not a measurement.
{"formula": "BaRh", "space_group": "R-3m", "property": "optical response and colour of a metal", "method": {"name": "r²SCAN+rVV10", "program": "dft", "known_error": "In our tests on 21 metals, its reflectance near 633 nm missed the measured one by 4 percentage points in the median, but by 19 to 28 in copper, TiN and AuAl₂, and in an earlier test by 38 in VN."}, "notes": ["The spectrum is that of independent particles, without local fields or spin–orbit coupling. The free electrons' damping isn't calculated, but taken as 0.1 eV. The transitions between bands are smeared by 0.1 eV, and their lifetimes, which would smooth peaks and dips, are left out.", "A reflectance is a flat surface's at normal incidence, and the colour is that of its mirror reflection in daylight. They and ε are means over polarisations. The film is free-standing and has that mean ε, and the sunlight is AM1.5G. The sphere is far smaller than the wavelength, and a value for a range is a mean over photon energy. The dip is the lowest clear local minimum from 390 to 750 nm, and its place is only rough.", "These are the figures of the magnetic order that is given, and can change much with that order. The plasma energy and colour can be far off if the moments are false. Local fields would change ε most for light polarised perpendicular to its layers.", "The lowest plasmon is taken as the first energy at which ε₁ rises through zero with an ε₂ under 2, or under 5 if that zero is sharp. The strongest peak of energy loss can lie far higher.", "The remaining notes are on the crystal's structure and ground state.", "r²SCAN+rVV10 can give a metal moments that are too large, or that the real one lacks, and can choose the wrong order."], "caution": "The crystal's structure or ground state is in some doubt; see the notes after the results.", "values": {"unscreened_plasma_energy_of_free_electrons_eV": 2.49, "least_unscreened_plasma_energy_over_polarisations_eV": 1.46, "polarisation_of_plasmon_and_onset": "across c", "lowest_plasmon_eV": 6.94, "interband_onset_eV": null, "reflectance_percent": {"450 nm": 47, "550 nm": 42, "633 nm": 41, "650 nm": 42}, "permittivity_at_633_nm": {"ε1": 1.9, "ε2": 12}, "dip_in_reflectance": {"wavelength_nm": 600, "reflectance_percent": 41}, "interband_ε2": {"0.5 eV": 18, "0.75 eV": 19, "1 eV": 18, "1.25 eV": 24, "1.5 eV": 17, "2 eV": 12, "3 eV": 12, "5 eV": 3.9}, "colour_CIELAB": {"L*": 71, "a*": 0, "b*": -5, "C*": 5}, "sunlight_absorbed_by_an_opaque_piece_percent": 53, "daylight_through_a_10_nm_film_percent": 35, "width_of_hyperbolic_range_eV": 0.0, "absorption_of_a_small_sphere_in_water_um2_per_um3": {"400 to 700 nm": 16, "700 to 1350 nm": 6.9}, "mean_interband_ε2_from_800_to_2500_nm": 19}, "structure": {"cell": {"a": 4.386, "c": 25.394}, "sites": [["Ba", "6c", 0, 0, 0.0817], ["Rh", "6c", 0, 0, 0.3332]], "relaxed_in": "r²SCAN+rVV10", "starting_structure": "a calculated one from the Alexandria database"}, "ground_state": {"method": "r²SCAN+rVV10", "program": "dft", "energy_above_hull_meV_per_atom": 11, "magnetic_order": "ferromagnetic"}, "notes_on_the_results": {"notes": ["The free electrons' plasma energy is 2.49 eV (2.9 across c and 1.5 along c). The plasmon is given for light polarised across c, where the crystal conducts best. That polarisation's ε₁ first rises through zero at 0.58 eV, but with an ε₂ of 26 that is too damped to count as a plasmon. The lowest zero that is sharp, or has little loss, is the plasmon at 6.94 eV. By axis, the lowest plasmons are: 6.94 eV (a zero at 0.58 eV is too damped) across c and none under 8 eV (a zero at 0.26 eV is too damped) along c.", "Up to 8 eV, the mean ε₂ of the transitions between bands has a local peak of 24 at 1.3 eV. For light polarised across c, the ε₂ of the transitions between bands is already over 1 at 0.3 eV, the lowest energy that is looked at, so no onset is given. A clear window, in which it stays under 1 just above the plasmon, is looked for only where the plasmon lies under 5 eV.", "At 633 nm, by axis, ε is 0.39 + 15i across c and 5.0 + 5.8i along c. Depending on the polarisation, it reflects 49% across c and 26% along c, a contrast of 23 points.", "The absorption of a small sphere of it in water has no strong, clear peak between 0.5 and 5 eV, but rises to 107 μm² per μm³ by 5 eV. The sphere's plasmon needs ε₁ near −3.5 and a small ε₂.", "From 2.33 eV to 4.45 eV, ε₁ is negative for one polarisation and positive for another, and that is the widest of several such stretches. But to count as hyperbolic it has to be larger in size than ε₂ in both, and no such range is 0.05 eV wide. Within that stretch it comes nearest at 3.80 eV, where ε is −3.6 + 4.9i across c and 3.0 + 6.9i along c.", "The remaining notes are on the crystal's structure and ground state.", "The ground state leaves out spin–orbit coupling, which is strong on Rh, and can change or remove the moments, and with them the order and any gap."]}, "run_times": {"this_property": ["r²SCAN+rVV10 single point with independent-particle optics (4 atoms, 1,936 k-points, 58 empty bands, spin-polarised): 10 min on 16 vCPUs (AMD EPYC)."]}}